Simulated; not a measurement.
{"formula": "Co4Zn9", "space_group": "I-43m", "property": "orbital make-up of the electronic states", "method": {"name": "r²SCAN, with Löwdin's projections of the states", "program": "our DFT code", "known_error": "In our tests on 61 crystals, our DFT code and VASP agreed within 0.05 eV on a centre and 1 point on a share nine times in ten, but another choice of orbitals often changes a share by 10 to 60% of itself, and typically moves a centre by 0.1 eV, or by 0.3 for an early metal's d and 0.7 for a metal's p."}, "notes": ["Our DFT code projects the states on free atoms' orbitals, made orthogonal by Löwdin's method, and our own script averages over energy, so counts and shares are approximate.", "A shell's centre is the mean energy of the middle 80% of its filled states, over all its element's atoms, and its marks are the means around their 10% and 90% points. Its count includes its share of the bonds, so a formally empty shell has one too.", "In our tests against measurement (in arXiv:1505.05245 and arXiv:2007.11150), r²SCAN put the d states of Zn and Cd 1.6 to 3.2 eV too high.", "Energies are from the Fermi level, and states are counted down to −12 eV, or −17 for Zn 3d. A shell may have gaps between its marks, so its centre is a mean and needn't be a level. Weight in a distant band can pull a mark far out, and the centre too.", "Densities of states are of both spins, and are converged to about 5%, except beside narrow peaks and in dips. Those at the Fermi level are averaged over about 0.1 eV, so beside a steep edge they take in its tail.", "The rest of the states lies in shells that aren't named, such as most elements' outer s, or in no orbital, as between the atoms. Most metals' empty p shells aren't projected on, so their neighbours' counts and shares take in part of that weight.", "The remaining notes are on the crystal's structure and ground state.", "r²SCAN puts the magnetic metals Cr, Fe and Co too low in energy beside many of their compounds, so one that has been made can seem unstable, most of all where that element is among its competing phases.", "r²SCAN can give a metal moments that are too large, or that the real one lacks, and can choose the wrong order."], "structure": {"cell": {"a": 8.78}, "sites": [["Co", "8c", 0.0958, 0.0958, 0.0958], ["Co", "8c", 0.3335, 0.3335, 0.3335], ["Zn", "12e", 0.3549, 0, 0], ["Zn", "24g", 0.2018, 0.2018, 0.5541]], "relaxed_in": "r²SCAN", "starting_structure": "a guess, made by putting other elements into another crystal's structure, and relaxing or resizing it with learned potentials"}, "values": {"filled_shells": {"Co 3d": {"electrons_per_atom": 8.0, "centre_eV": -2.39, "lower_mark_eV": -4.4, "upper_mark_eV": -0.6}, "Zn 3d": {"electrons_per_atom": 10.0, "centre_eV": -7.59, "lower_mark_eV": -8.2, "upper_mark_eV": -7.0}}, "states_at_the_fermi_level_per_eV_per_atom": 0.38, "mean_states_per_eV_per_atom_in_ranges_from_the_fermi_level": {"−1.5 to 0 eV": 0.65, "−0.3 to 0 eV": 0.54, "0 to 0.3 eV": 0.24, "0 to 1.5 eV": 0.44}, "shares_at_the_fermi_level_percent": {"Co 3d": 68, "Zn 3d": 1, "the rest": 30}, "states_at_the_fermi_level_per_eV_per_atom_of_its_element": {"Co 3d": 0.83, "Zn 3d": 0.007}}, "ground_state": {"method": "r²SCAN", "program": "our DFT code", "energy_above_hull_meV_per_atom": 21, "magnetic_order": "ferromagnetic"}, "notes_on_the_results": {"notes": ["Within 1.5 eV of the Fermi level the density of states, per eV and atom and averaged over about 0.1 eV, is highest (0.94) at the lower end of that range. Within 1.5 eV of the Fermi level it is lowest (0.17) at +0.15 eV."]}, "run_times": {"this_property": ["Our DFT code, r²SCAN single point with density of states (26 atoms, 6×6×6 k-mesh, 11×11×11 k-mesh for the density of states, spin-polarised): 5.2 min on 16 vCPUs (Intel Xeon)."]}}